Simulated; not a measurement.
{"material": "amorphous SiO₂/largely crystalline HfO₂ with an oxide layer of 75% Y and 25% La", "family": "dipole layers between amorphous silica and largely crystalline hafnia", "design": {"dopant": "Y", "codopant": "La", "share": 25}, "added_cations_1e14_per_cm2": {"La": 1.81, "Y": 5.44}, "method": "Learned potentials made this structure. NEP89 quenched the two films, and PET-MAD relaxed them, and then, with every mass set to 25 u, melted the middle of the stack at 5000 K, held it at 3200 K for 4.5 ps, cooled it to 1400 K in 9 ps and then to 100 K, and relaxed it. r²SCAN at 500 eV (PAW, Γ point, dipole correction) then relaxed it for up to 12 steps, towards 0.12 eV/Å. Atoms tagged 0 stayed where the potentials put them, and those tagged 2 moved as one body. The undoped stacks' and crystalline oxides' values were calculated beforehand in the DFT code, with the same PAW files. A threshold shift is the vacuum step of a blank, which is the same stack with a layer of HfO₂, less this stack's.", "check_against_measurements": "This method missed its check: for six elements, differences between mean shifts were 0.32 V off, where 0.25 was allowed and predicting no change gives 0.44. That supports a large change's direction, and not its size. The other quantities are unchecked. Measured with Y alone, in other stacks: −0.14 V for 0.1 nm of its oxide, and −0.22 V for 0.7 nm (Zheng et al., IEEE Transactions on Electron Devices, 2022).", "limits": "There is no silicon channel, gate metal or fixed charge, and the layer was put at the interface by hand. The potentials have no explicit long-range electrostatics. PET-MAD's energies favour large dipoles more than r²SCAN's do, so it probably exaggerates differences between layers. The slab's free faces can set its gap. The melt's height is fixed by an assumed volume for each oxide, which the added thickness mostly repeats.", "note": "This is one small glass. Its step scatters from glass to glass by 0.6 to 1.2 V, depending on the layer, so only the mean of many is a prediction. A state's shares are as the DFT code divides it among the atoms, and another division would give other shares.", "zero_of_the_shifts": "The blank only adds HfO₂ to HfO₂, which should shift nothing, yet its vacuum step lies 0.26 ± 0.05 V from that of the stack with no layer, for an unknown cause. So the zero of these shifts is unsure by about that much, and those from the blank were mostly more negative than the measured ones.", "threshold_shift_of_all_cells_V": {"mean": -0.357, "standard_error": 0.072, "cells": 128, "mean_from_the_stack_with_no_layer": -0.092}, "r2SCAN": {"vacuum_step_hafnia_less_silica_eV": -0.635, "slab_gap_eV": 3.558, "highest_filled_state_shares": {"O": 0.86, "Si": 0.01, "Hf": 0.01, "Y": 0.02, "La": 0.1}, "lowest_empty_state_shares": {"O": 0.54, "Si": 0.45, "Hf": 0.0, "Y": 0.0, "La": 0.0}, "threshold_shift_V": -0.594, "largest_force_left_eV_per_angstrom": 0.078, "dopants": {"La": {"effective_coordination_number": 4.32, "oxygen_bond_angstrom": 2.353, "share_of_its_oxygens_on_Si": 0.45, "share_of_its_oxygens_on_Hf": 0.55}, "Y": {"effective_coordination_number": 5.58, "oxygen_bond_angstrom": 2.274, "share_of_its_oxygens_on_Si": 0.37, "share_of_its_oxygens_on_Hf": 0.63}}, "Si_O_Si_bridges": 40, "oxygens_on_one_Si": 15, "O_O_bonds": 0}, "structure_from_the_learned_potentials": {"cell_angstrom": [10.5, 10.5, 29.0], "elements": "O Si O O Si Si O O O O O Si O Si O Si O O Si O O O O Si Si O Si O Si O Si O O O Si Si O O Si O O O Si O Si O Si Si Si O O O Si Si O O O Si O O O O O O O Si O O O O O O O O O Hf Hf O O O O O O O O Hf O O O O O O O Hf O O O O O O Hf Hf O O O O Hf O Hf Hf O O O Hf Hf O O O O Hf O O O Hf O Hf O O O Hf Hf Hf O Hf O Hf O Hf Hf Hf Hf O O Hf O O O O O O Y La Y O Y O Y Y O La Y O O O", "tags": "10000011001001100010110110111100101010111001000100110000111000100000101021221112222212211222121221111221111112211112122111212222222222111122111111111111111111111111", "positions_angstrom": [[8.875, 9.42, 9.54], [5.124, 1.172, 6.106], [5.323, 3.706, 8.444], [8.865, 1.651, 5.809], [7.66, 2.62, 6.328], [10.136, 1.412, 6.779], [7.623, 3.341, 11.707], [3.146, 0.349, 10.465], [8.237, 4.099, 6.076], [4.528, 6.225, 8.45], [3.055, 9.432, 14.788], [8.641, 9.618, 7.936], [7.549, 8.554, 5.084], [2.016, 1.23, 11.283], [2.586, 2.662, 11.726], [0.167, 6.698, 8.47], [8.772, 8.165, 7.234], [3.753, 8.69, 8.911], [2.652, 9.834, 9.272], [9.89, 0.076, 7.658], [9.746, 3.714, 10.329], [6.459, 1.101, 12.615], [0.75, 8.021, 7.674], [10.237, 8.774, 10.349], [2.615, 7.873, 14.786], [2.434, 0.303, 7.97], [9.036, 7.787, 16.444], [9.734, 8.979, 11.838], [3.566, 3.885, 11.347], [3.253, 4.271, 9.79], [5.025, 7.752, 8.495], [9.002, 6.321, 5.266], [6.288, 1.664, 10.113], [10.246, 2.674, 7.808], [9.095, 3.958, 11.929], [6.013, 2.256, 8.641], [9.208, 5.508, 12.236], [3.163, 4.462, 7.047], [10.482, 2.714, 9.398], [4.358, 4.091, 14.204], [7.95, 6.57, 16.536], [3.552, 1.296, 5.726], [1.809, 5.321, 6.745], [1.442, 7.678, 13.701], [9.44, 5.14, 6.294], [1.423, 5.681, 8.298], [2.34, 0.419, 6.36], [3.293, 5.234, 13.865], [8.935, 7.883, 5.626], [7.305, 10.165, 7.212], [1.193, 9.346, 9.886], [3.175, 5.189, 12.228], [4.047, 4.688, 8.439], [1.264, 8.144, 6.125], [5.156, 1.198, 7.744], [0.493, 4.634, 6.024], [6.106, 8.071, 9.635], [6.338, 2.359, 11.643], [5.6, 8.909, 16.03], [9.471, 5.82, 7.772], [0.996, 1.225, 5.954], [10.416, 8.448, 5.221], [3.977, 5.201, 16.551], [2.024, 6.709, 5.878], [6.22, 2.295, 5.616], [6.49, 9.203, 6.163], [7.465, 2.416, 7.932], [5.609, 8.139, 7.019], [10.258, 7.193, 9.925], [2.268, 9.375, 5.838], [0.921, 1.646, 10.021], [5.518, 10.246, 5.429], [4.381, 5.091, 23.866], [2.744, 10.265, 17.573], [6.865, 10.34, 22.098], [8.34, 3.34, 23.485], [6.608, 1.721, 18.622], [5.513, 6.995, 18.115], [2.939, 8.193, 19.27], [1.615, 3.337, 22.099], [4.383, 8.589, 23.862], [6.862, 3.341, 22.102], [9.587, 3.349, 21.898], [4.383, 1.59, 23.862], [6.481, 4.505, 16.039], [5.75, 5.091, 22.392], [4.34, 10.342, 21.905], [2.897, 2.742, 16.75], [3.098, 5.13, 19.234], [1.615, 6.837, 22.101], [1.941, 1.585, 23.912], [9.635, 1.592, 23.851], [8.096, 3.042, 18.738], [0.502, 5.088, 22.384], [0.429, 8.515, 20.121], [7.195, 8.592, 23.913], [1.94, 5.085, 23.914], [10.22, 7.505, 17.687], [5.424, 8.595, 20.251], [5.358, 0.122, 18.052], [1.539, 1.599, 17.728], [0.505, 8.586, 22.382], [4.336, 6.842, 21.907], [8.368, 8.347, 19.732], [10.426, 1.572, 20.247], [8.176, 2.395, 16.178], [4.257, 10.299, 16.191], [2.157, 7.589, 16.369], [9.642, 6.851, 19.727], [0.505, 1.586, 22.381], [7.196, 1.589, 23.912], [8.898, 5.301, 18.721], [5.554, 1.69, 20.281], [9.792, 3.497, 19.725], [4.122, 3.482, 19.754], [1.941, 8.588, 23.913], [8.264, 9.182, 16.665], [6.864, 6.84, 22.103], [1.618, 10.338, 22.096], [9.727, 2.307, 14.958], [9.13, 0.544, 14.196], [7.887, 0.263, 19.031], [9.634, 5.093, 23.858], [9.585, 10.192, 19.794], [9.635, 8.589, 23.853], [8.341, 6.838, 23.486], [4.335, 3.346, 21.907], [9.588, 6.841, 21.897], [7.193, 5.09, 23.916], [3.086, 3.336, 23.491], [8.341, 10.339, 23.483], [5.752, 1.59, 22.391], [9.591, 10.341, 21.897], [3.087, 10.336, 23.489], [0.316, 5.169, 20.325], [4.733, 3.365, 16.04], [2.87, 1.855, 19.438], [4.41, 6.738, 19.722], [3.087, 6.836, 23.491], [5.753, 8.591, 22.39], [1.486, 8.661, 18.041], [5.266, 1.341, 15.504], [5.25, 3.14, 18.095], [8.234, 4.388, 16.945], [3.817, 6.779, 14.356], [5.454, 5.05, 20.328], [5.075, 3.377, 11.577], [9.788, 7.795, 15.026], [1.3, 0.486, 12.454], [1.849, 5.046, 14.567], [6.73, 8.836, 18.332], [1.847, 5.001, 17.065], [0.222, 9.626, 13.674], [6.92, 8.892, 13.358], [5.614, 6.566, 16.01], [0.702, 1.457, 15.889], [7.13, 10.438, 14.742], [3.926, 10.338, 19.731], [0.348, 10.347, 18.228], [6.956, 9.423, 11.348], [10.409, 5.934, 13.965], [9.909, 3.183, 13.088], [9.806, 4.493, 15.684], [0.507, 3.28, 18.167]]}, "structure_after_r2SCAN": {"cell_angstrom": [10.5, 10.5, 29.0], "elements": "O Si O O Si Si O O O O O Si O Si O Si O O Si O O O O Si Si O Si O Si O Si O O O Si Si O O Si O O O Si O Si O Si Si Si O O O Si Si O O O Si O O O O O O O Si O O O O O O O O O Hf Hf O O O O O O O O Hf O O O O O O O Hf O O O O O O Hf Hf O O O O Hf O Hf Hf O O O Hf Hf O O O O Hf O O O Hf O Hf O O O Hf Hf Hf O Hf O Hf O Hf Hf Hf Hf O O Hf O O O O O O Y La Y O Y O Y Y O La Y O O O", "tags": "10000011001001100010110110111100101010111001000100110000111000100000101021221112222212211222121221111221111112211112122111212222222222111122111111111111111111111111", "positions_angstrom": [[8.877, 9.417, 9.532], [5.124, 1.172, 6.106], [5.323, 3.706, 8.444], [8.865, 1.651, 5.809], [7.66, 2.62, 6.328], [10.136, 1.412, 6.779], [7.594, 3.285, 11.634], [3.122, 0.363, 10.46], [8.237, 4.099, 6.076], [4.528, 6.225, 8.45], [2.744, 9.463, 14.619], [8.641, 9.618, 7.936], [7.549, 8.554, 5.084], [2.004, 1.262, 11.27], [2.615, 2.665, 11.746], [0.167, 6.698, 8.47], [8.772, 8.165, 7.234], [3.753, 8.69, 8.911], [2.645, 9.832, 9.276], [9.89, 0.076, 7.658], [9.687, 3.806, 10.223], [6.287, 1.155, 12.618], [0.75, 8.021, 7.674], [10.229, 8.781, 10.363], [2.362, 7.887, 14.618], [2.434, 0.303, 7.97], [8.744, 7.809, 16.248], [9.702, 8.991, 11.839], [3.528, 3.913, 11.301], [3.202, 4.22, 9.732], [5.025, 7.752, 8.495], [9.002, 6.321, 5.266], [6.24, 1.647, 10.104], [10.246, 2.674, 7.808], [8.998, 4.042, 11.781], [6.013, 2.256, 8.641], [8.949, 5.593, 12.086], [3.163, 4.462, 7.047], [10.48, 2.772, 9.383], [4.122, 4.131, 14.041], [7.698, 6.553, 16.221], [3.552, 1.296, 5.726], [1.809, 5.321, 6.745], [1.229, 7.701, 13.497], [9.44, 5.14, 6.294], [1.423, 5.681, 8.298], [2.34, 0.419, 6.36], [3.073, 5.292, 13.706], [8.935, 7.883, 5.626], [7.305, 10.165, 7.212], [1.181, 9.357, 9.882], [3.055, 5.263, 12.068], [4.047, 4.688, 8.439], [1.264, 8.144, 6.125], [5.156, 1.198, 7.744], [0.493, 4.634, 6.024], [6.118, 8.076, 9.617], [6.258, 2.381, 11.608], [5.267, 8.891, 15.919], [9.471, 5.82, 7.772], [0.996, 1.225, 5.954], [10.416, 8.448, 5.221], [3.658, 5.215, 16.368], [2.024, 6.709, 5.878], [6.22, 2.295, 5.616], [6.49, 9.203, 6.163], [7.465, 2.416, 7.932], [5.609, 8.139, 7.019], [10.269, 7.197, 9.926], [2.268, 9.375, 5.838], [0.927, 1.733, 10.026], [5.518, 10.246, 5.429], [3.954, 5.07, 23.665], [2.412, 10.241, 17.369], [6.438, 10.318, 21.897], [7.913, 3.319, 23.284], [6.203, 1.72, 18.467], [5.218, 6.958, 17.95], [2.58, 8.163, 19.068], [1.188, 3.316, 21.898], [3.956, 8.568, 23.661], [6.436, 3.32, 21.902], [9.161, 3.327, 21.697], [3.956, 1.569, 23.662], [6.178, 4.46, 15.93], [5.324, 5.07, 22.192], [3.914, 10.321, 21.704], [2.533, 2.748, 16.516], [2.716, 5.122, 19.025], [1.189, 6.816, 21.9], [1.514, 1.564, 23.712], [9.208, 1.571, 23.65], [7.74, 3.006, 18.432], [0.075, 5.066, 22.183], [0.051, 8.499, 19.918], [6.768, 8.57, 23.713], [1.513, 5.063, 23.713], [9.894, 7.47, 17.501], [5.035, 8.581, 20.052], [4.984, 0.123, 17.897], [1.211, 1.565, 17.49], [0.078, 8.565, 22.181], [3.91, 6.821, 21.706], [8.007, 8.323, 19.516], [10.027, 1.556, 20.051], [7.998, 2.414, 15.808], [3.979, 10.307, 16.022], [1.853, 7.592, 16.177], [9.273, 6.826, 19.521], [0.079, 1.565, 22.18], [6.769, 1.568, 23.712], [8.54, 5.282, 18.484], [5.146, 1.683, 20.101], [9.407, 3.463, 19.491], [3.71, 3.475, 19.572], [1.514, 8.567, 23.712], [7.959, 9.188, 16.522], [6.438, 6.818, 21.902], [1.191, 10.316, 21.895], [9.609, 2.354, 14.684], [8.94, 0.653, 13.882], [7.502, 0.273, 18.862], [9.207, 5.071, 23.658], [9.212, 10.179, 19.585], [9.209, 8.567, 23.653], [7.914, 6.817, 23.285], [3.909, 3.324, 21.707], [9.161, 6.82, 21.696], [6.767, 5.068, 23.715], [2.659, 3.315, 23.291], [7.915, 10.317, 23.282], [5.326, 1.568, 22.19], [9.164, 10.319, 21.696], [2.661, 10.315, 23.288], [-0.085, 5.128, 20.113], [4.402, 3.379, 15.888], [2.48, 1.834, 19.203], [4.054, 6.72, 19.517], [2.66, 6.815, 23.291], [5.327, 8.569, 22.19], [1.139, 8.654, 17.846], [5.039, 1.367, 15.432], [4.844, 3.126, 17.933], [7.989, 4.358, 16.681], [3.598, 6.832, 14.204], [5.059, 5.022, 20.128], [5.064, 3.474, 11.508], [9.602, 7.916, 14.897], [1.236, 0.542, 12.416], [1.611, 5.111, 14.356], [6.367, 8.841, 18.156], [1.488, 5.001, 16.847], [0.149, 9.767, 13.702], [6.791, 8.962, 13.383], [5.349, 6.55, 15.848], [0.481, 1.275, 15.588], [6.981, 10.617, 14.668], [3.534, 10.31, 19.543], [-0.003, 10.34, 18.027], [6.953, 9.406, 11.368], [10.175, 6.054, 13.784], [9.913, 3.333, 12.897], [9.63, 4.536, 15.478], [0.102, 3.209, 17.907]]}, "run_times": ["melt and quench of 2 cells with the learned potential PET-MAD, 64 runs (164 atoms): 2,254 to 5,238 s each on 4 vCPUs (AMD EPYC, Intel Xeon).", "r²SCAN relaxation, 128 runs (164 atoms): 128 to 759 s each on 16 vCPUs (AMD EPYC, Intel Xeon).", "HSE06 single point, 4 runs (164 atoms): 476 to 512 s each on 16 vCPUs (AMD EPYC)."]}